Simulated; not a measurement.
{"formula": "CuTaF6", "space_group": "C2/m", "property": "relaxed structure and formation energy", "method": {"name": "r²SCAN+rVV10", "program": "dft", "known_error": "On crystals of molecules or chains in our tests, it missed measured formation enthalpies by 0.07 eV per atom and volumes by 3% on average; but in 131 F-rich crystals, r²SCAN+rVV10, mostly without a U, made every volume smaller than the measured one, by 6% on average. Its competing phases and elements may have used any of our builds. Put on one zero, their energies agreed within 0.13 meV per atom in nine of ten, but about one magnetic run in fifty ended in another state."}, "notes": ["A learned potential took the relaxation's first steps, and DFT finished it. No distortion of lower symmetry was looked for, except any that an order of spins or orbitals brings, so the crystal may be unstable against one.", "The values with spin–orbit coupling rest on a further run, with no atom moved. All the others leave it out.", "The hull is built from a list of measured and predicted phases of these elements, in the same method. Most of those were relaxed by a learned potential and then loosely by DFT, which in a few left the potential's cell as it was.", "In our tests the cohesive energies of 22 transition metals missed by 0.4 eV per atom on average, and a compound carries its elements' errors in proportion.", "A label such as F1 counts that element's sites, in the structure's order.", "The formation energy is relative to fcc Cu, bcc Ta and F₂ molecules.", "r²SCAN+rVV10 puts Cu's and Ag's filled d levels too high, so such a compound's gap is typically 1 to 2 eV too narrow, and can close.", "With spin–orbit coupling a gap in r²SCAN+rVV10 is usually too narrow, so it needn't be nearer the real one than the gap without."], "structure": {"cell": {"a": 5.385, "b": 8.102, "c": 4.938, "beta": 94.22}, "sites": [["Cu", "2a", 0, 0, 0], ["Ta", "2d", 0, 0.5, 0.5], ["F", "4i", 0.2083, 0, 0.7049], ["F", "8j", 0.1509, 0.338, 0.7366]], "relaxed_in": "r²SCAN+rVV10", "before_relaxation": {"source": "a calculated one from the Alexandria database", "space_group": "C2/m", "cell": {"a": 5.469, "b": 8.753, "c": 5.216, "beta": 92.1}, "sites": [["Cu", "2a", 0, 0, 0], ["Ta", "2d", 0, 0.5, 0.5], ["F", "4i", 0.2178, 0, 0.721], ["F", "8j", 0.1563, 0.3484, 0.7146]]}}, "values": {"formation_energy_eV_per_atom": -2.889, "energy_above_hull_meV_per_atom": 91, "cohesive_energy_eV_per_atom": 5.11, "band_gap_eV": 1.78, "gap_is_direct": false, "least_direct_gap_eV": 1.8, "density_g_per_cm3": 5.54, "volume_Å3_per_atom": 13.43, "magnetic_order": "none", "formation_energy_with_spin_orbit_eV_per_atom": -2.887, "band_gap_with_spin_orbit_eV": 1.67, "least_direct_gap_with_spin_orbit_eV": 1.7, "dimensions_of_bonding": 1, "is_polar": false, "nearest_neighbours_Å": {"Cu–F": 1.9, "Ta–F": 1.9}, "neighbours": {"Cu": "6 F (2 at 1.90 and 4 at 2.57 Å, the nearest two 180° apart)", "Ta": "6 F (4 at 1.90 and 2 at 1.93 Å) [TaF₆ octahedron]", "F1": "1 Cu at 1.90 Å and 1 Ta at 1.93 Å (Cu–F–Ta 162°)", "F2": "1 Ta at 1.90 Å and 1 Cu at 2.57 Å (Ta–F–Cu 103°)"}, "shortest_distances_of_other_pairs_Å": {"Cu–Ta": 3.52}, "lowest_mixture_of_other_formulas": [{"formula": "CuTa2F12", "space_group": "P-1", "share_of_atoms": 0.938, "formation_energy_eV_per_atom": -3.18, "structure_is_by_analogy": true}, {"formula": "Cu", "share_of_atoms": 0.062}], "energy_above_that_mixture_meV_per_atom": 91}, "notes_on_the_results": {"notes": ["Through its 6 F, Cu shares edges with 2 Ta, and corners with 2 Ta. Through its 6 F, Ta shares edges with 2 Cu, and corners with 2 Cu.", "The strongest bonds, judged by their lengths, form chains, and the shortest contact between those is Cu–F at 2.57 Å.", "Another structure of this formula, one built by analogy with a form of AgTaF₆, in space group P4_2/mcm, lies 11 meV per atom below the crystal. That structure has a formation energy of −2.900 eV per atom and 12.3 Å³ per atom, and is listed with 16 atoms in its primitive cell. On its own mesh of k-points, that structure's gap is 1.3 eV in r²SCAN+rVV10.", "No moments survive from a start with parallel spins.", "The band gap is indirect, from the zone-boundary point k = (0, 1, 0.5) to the zone-boundary point k = (0.5, 0.5, 0). The least direct gap lies at the zone-boundary point k = (0.5, 0.5, 0). Here k is in the reciprocal axes of the conventional cell."]}, "run_times": {"relaxation_and_ground_state": ["The learned potential PET-MAD, first guess at the structure, which DFT may not use (8 atoms): 11 s on 4 vCPUs (AMD EPYC).", "r²SCAN+rVV10 single point, 2 runs (8 atoms): 7 s (60 k-points) and 11 s (84 k-points, spin-polarised) on 4 vCPUs (AMD EPYC).", "r²SCAN+rVV10 relaxation (8 atoms, 84 k-points, 9 steps): 15 s on 4 vCPUs (AMD EPYC).", "r²SCAN+rVV10 relaxation (8 atoms, 360 k-points, 2 steps): 7 s on 16 vCPUs (AMD EPYC).", "r²SCAN+rVV10 single point with band energies (8 atoms, 84 k-points, bands at 178 k-points): 5 s on 16 vCPUs (AMD EPYC).", "r²SCAN+rVV10 single point with band energies, 2 runs (8 atoms, 84 k-points): 8 s (bands at 53 k-points) and 8 s (bands at 26 k-points) on 4 vCPUs (AMD EPYC).", "r²SCAN+rVV10+SOC single point with band energies, 2 runs (8 atoms, 60 k-points): 6 s (bands at 11 k-points) and 7 s (with a search for the band edges over many further k-points) on 16 vCPUs (AMD EPYC).", "Together these used 11 vCPU-minutes."]}}